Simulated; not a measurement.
{"formula": "In2GeF6", "space_group": "P-3m1", "property": "band gap under pressure", "method": {"name": "r²SCAN, from cells of slightly less and more volume with the shape and atoms relaxed, at 0 K", "program": "dft", "known_error": "In our tests of r²SCAN on nine mostly stiff crystals without moments, the gap's dE/d ln V was on average 1.0 eV from the measured one and its dE/dP 7 meV per GPa, though a soft crystal's error per GPa can be many times that."}, "notes": ["The remaining notes are on the crystal's structure and ground state.", "The gap of a halide in r²SCAN is typically 25 to 35% too narrow, by our tests."], "caution": "Some of these results are doubtful; see the notes after them.", "values": {"gap_slope_with_pressure_meV_per_GPa": -142, "gap_slope_with_log_volume_eV": 3.81, "least_direct_gap_slope_with_log_volume_eV": 3.38, "hydrostatic_bulk_modulus_GPa": 26.9}, "structure": {"cell": {"a": 5.814, "c": 4.88}, "sites": [["In", "2d", "1/3", "2/3", 0.3021], ["Ge", "1a", 0, 0, 0], ["F", "6i", 0.1482, 0.8518, 0.7907]], "relaxed_in": "r²SCAN", "starting_structure": "a guess, made by putting other elements into another crystal's structure, and relaxing or resizing it with learned potentials"}, "ground_state": {"method": "r²SCAN", "program": "dft", "energy_above_hull_meV_per_atom": 163, "band_gap_eV": 3.9, "magnetic_order": "none"}, "notes_on_the_results": {"notes": ["With 2% less and more volume (steps of 0.02 in ln V), and the shape and atoms relaxed, the pressure changes by +0.59 and −0.48 GPa, which is a bulk modulus of 26.9 GPa. Each 1% of volume changes a by 0.17% and c by 0.65%.", "The r²SCAN gap changes by −75 meV when squeezed and by +77 meV when stretched, so dE/d ln V is 3.81 eV and dE/dP is −141.7 meV per GPa.", "The least direct gap changes by −67 meV when squeezed and by +68 meV when stretched, so its dE/d ln V is 3.38 eV and its dE/dP is −125.8 meV per GPa.", "A small strain leads to a lower energy, so the structure may be unstable, and these results are for it with its symmetry kept."]}, "run_times": {"this_property": ["r²SCAN relaxation in a fixed cell, 7 runs (9 atoms, 384 k-points): from 7 s to 13 s (both of those: 3 steps) on 16 vCPUs (Intel Xeon), summing to 72 s.", "r²SCAN single point with band energies, 3 runs (9 atoms, 80 k-points, bands at 55 k-points): 14 to 15 s each on 4 vCPUs (Intel Xeon), summing to 44 s.", "Together these used 22 vCPU-minutes."]}}